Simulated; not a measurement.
{"formula": "CuAuIn2S4", "space_group": "Fmm2", "property": "Mössbauer parameters", "of": {"nucleus": "197Au"}, "method": {"name": "r²SCAN", "program": "dft", "known_error": "Those of linear gold(I) were 11 to 38% too small, and those of square-planar gold(III) up to 1.9 mm/s off, most of all where the measured one is near zero."}, "notes": ["Spin–orbit coupling is left out, which can move the gradients at and beside Au and In. In our tests it moved some heavy elements' by next to nothing, and Bi's in Bi₂Se₃ by over half.", "The remaining notes are on the crystal's structure and ground state.", "r²SCAN puts Cu's and Ag's filled d levels too high, so such a compound's gap is typically 0.6 to 1.1 eV too narrow, and can close."], "values": {"sites": {"Au": {"isomer_shift_mm_per_s": null, "quadrupole_splitting_mm_per_s": -4.92, "Vzz_1e21_V_per_m2": -45.2, "asymmetry": 0.39, "Vzz_axis": "along a (towards a neighbouring S)"}}}, "structure": {"cell": {"a": 7.994, "b": 7.987, "c": 11.441}, "sites": [["Cu", "4a", 0, 0, 0], ["Au", "4a", 0, 0, 0.4008], ["In", "8b", 0.25, 0.25, 0.2263], ["S", "8c", 0, 0.2469, 0.0972], ["S", "8d", 0.2151, 0, 0.8612]], "relaxed_in": "r²SCAN", "starting_structure": "a calculated one from the Alexandria database"}, "ground_state": {"method": "r²SCAN", "program": "dft", "energy_above_hull_meV_per_atom": 51, "magnetic_order": "none"}, "notes_on_the_results": {"notes": ["The parameters are for atoms at rest. Velocities are for the γ ray of 77.3 keV. The splitting has the sign of eQVzz, for the ground level's tabulated quadrupole moment Q of +547 mb (Stone, IAEA, INDC(NDS)-0833, 2021).", "At Au the isomer shift comes out as +1.18 mm/s.", "By Löwdin's projections in the DFT code, Au's d orbitals hold 9.69 electrons, and dxy + dx²−y² − (dxz + dyz)/2 − dz² is +0.20, with z along the axis of Vzz. These counts move charge from anions to cations, so they compare only between sites with like neighbours, and to about 0.03 electron. A positive imbalance makes Vzz more positive, but uneven p orbitals, which aren't counted, often outweigh it.", "The isomer shift is against a source in Pt, from the density at the nucleus by a straight line that is fitted to the measured shifts of 12 sites. It misses those by nearly a fifth of their range, so the shift isn't given as a value."]}, "run_times": {"this_property": ["r²SCAN single point with electric field gradients (8 atoms, 200 k-points): 34 s on 4 vCPUs (Intel Xeon).", "r²SCAN single point (8 atoms, 200 k-points): 21 s on 4 vCPUs (AMD EPYC).", "Together these used 3.7 vCPU-minutes."]}}